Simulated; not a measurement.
{"formula": "InGaSeS", "space_group": "P-3m1", "property": "effective masses", "method": {"name": "r²SCAN+rVV10 without spin–orbit coupling or phonons, as the bare bands' conductivity masses, averaged over each edge's carriers at 300 K", "program": "The DFT code and BoltzTraP2 26.3.1", "known_error": "In our tests against HSE06 with spin–orbit coupling, r²SCAN's mean masses were 8% off for the electrons of 12 semiconductors and 13% off for the holes of nine, which were mostly too light."}, "notes": ["A carrier's mass is the harmonic mean over directions.", "The distance to the next band is the least at one k-point, among the states within 0.1 eV of the edge.", "The remaining notes are on the crystal's structure and ground state.", "The gap in r²SCAN+rVV10 is typically 20 to 30% too narrow, by our tests."], "structure": {"cell": {"a": 3.807, "c": 16.26}, "sites": [["In", "2d", "1/3", "2/3", 0.1681], ["Ga", "2d", "1/3", "2/3", 0.329], ["Se", "2d", "1/3", "2/3", 0.6008], ["S", "2d", "1/3", "2/3", 0.9059]], "relaxed_in": "r²SCAN+rVV10", "starting_structure": "a calculated one, made by putting other elements into a structure from the Materials Project or the Crystallography Open Database and relaxing it with the learned potential PET-OMat"}, "values": {"electron_mass_mₑ": 0.16, "electron_masses_by_direction_mₑ": {"in the ab plane": 0.16, "along c": 0.17}, "electron_density_of_states_mass_mₑ": 0.16, "effective_density_of_conduction_states_at_300_K_per_cm3": 1.6e+18, "conduction_bottom_at": "Γ", "distance_to_the_next_conduction_band_eV": 0.68, "hole_mass_mₑ": 0.41, "hole_masses_by_direction_mₑ": {"in the ab plane": 2.0, "along c": 0.16}, "hole_density_of_states_mass_mₑ": 0.84, "effective_density_of_valence_states_at_300_K_per_cm3": 1.9e+19, "valence_top_at": "Γ", "distance_to_the_next_valence_band_eV": 1.06}, "ground_state": {"method": "r²SCAN+rVV10", "program": "dft", "energy_above_hull_meV_per_atom": 41, "magnetic_order": "none"}, "run_times": {"this_property": ["r²SCAN+rVV10 single point with band energies (8 atoms, 72 k-points, bands at 38 k-points): 12 s on 4 vCPUs (AMD EPYC).", "r²SCAN+rVV10 single point with band energies, 5 runs (8 atoms, 72 k-points): from 9 s (bands at 320 k-points) to 12 s (bands at 227 k-points) on 16 vCPUs (AMD EPYC), summing to 50 s.", "BoltzTraP2, band interpolation and Boltzmann transport (8 atoms, 3 bands, 615 irreducible k-points): 24 s on 4 vCPUs (AMD EPYC).", "Together these used 16 vCPU-minutes."]}}